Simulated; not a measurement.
{"film": "amorphous In₂O₃", "defect": "an oxygen vacancy", "method": "Plane-wave PAW DFT in VASP 6.6.1, with the potentials In_d, Ga_d_GW, Zn, O and H, at 450 eV, in a periodic amorphous cell of about 72 metal atoms, made self-consistent at the one k-point (¼, ¼, ¼). Each run begins with a rough one in PBEsol, which in a charged cell gives a BRMIX warning, as it starts from neutral atoms. Every run is a single point at a structure that r²SCAN relaxed in our DFT code, in a cell that a learned potential had quenched. A defect's structure is a minimum from a search about one site. It needn't be the lowest there, nor its charge the stable one. The cell has one defect for about 100 O, and a uniform background cancels any charge. Its O are matched to the perfect film's by the least movement, which also names any vacant site, and a distance from the defect is from the nearest of that site and its H. r²SCAN and LAK are meta-GGAs, and HSE06 is a screened hybrid. A hyperfine coupling, as ESR or ENDOR sees it, is between the cell's one unpaired electron and a nucleus, with the atoms at rest, scalar relativity and no spin–orbit coupling. It has an isotropic (Fermi contact) part and a dipolar one, and its principal values include both. The core's polarisation is included for O, and left out for the metals. The nuclear g-factors are 5.586 for ¹H, −0.758 for ¹⁷O, 1.231 for ¹¹⁵In, 1.344 for ⁶⁹Ga and 0.350 for ⁶⁷Zn, from PySCF's table. An atom's spin is that within its own sphere, so the atoms' spins add up to less than one, and H's small sphere holds only about 37% of a neutral H atom's. The spread is the share of the atoms over which the spin lies, by the participation ratio of their spins' sizes. The pattern's standard deviation is that in field of all the ESR lines together, resolved splittings included, from the couplings of all the cell's In, Ga and H, taken as those isotopes, over all directions, at a g of 2 and in a much greater field. It isn't one line's width, and where one nucleus gives most of it, ESR may see separate lines. In, Ga and Zn count as bonded to O within 2.65, 2.35 and 2.5 Å, and to H within 2.45, 2.2 and 2.25, and H to O within 1.3.", "film's_making": "The film is modelled by 7 cubic, periodic and stoichiometric cells of 180 atoms, with no surface and no hydrogen of their own. A learned potential cooled each from a melt, at 30 K/ps from 1,900 to 700 K, at no pressure. Most compositions were cooled more slowly, but those like this one then tend to crystallise. 5 more of this film's cells were dropped for beginning to crystallise. r²SCAN relaxed the cells to zero pressure, though a cube keeps a shear stress of about 1 GPa, and aged them: it put a vacancy (neutral, and +2) or a proton at each O, or a hydride beside each metal atom, relaxed, undid that and relaxed again, and kept any form that was over 0.04 eV lower with no O–O or metal–metal bond. A wider search can still find lower ones. A sputtered or ALD film isn't made so, and its structure may differ.", "known_errors": "Such a form is almost never the stable one, and many sites have none. Of about 2,100, 99% lay over the mean of the two neighbouring charges in HSE06, and a neutral H atom by 1.7 to 3.2 eV. In eight small radicals in r²SCAN, each element's largest principal values were on average within 3% of those of PySCF with all electrons. In another, whose spin lies in a p orbital of O, r²SCAN's isotropic part there was 50% too large, and HSE06's 4%. At a Zn with spin in its d shell, the core's term that is left out can exceed the isotropic coupling. In six defects' cells in r²SCAN, four k-points moved the largest isotropic coupling by at most 3%, though in three the gap closed, so a larger cell, which wasn't tried, might not hold the electron so. LAK's and HSE06's values are at r²SCAN's structure, and would differ at their own. No second code has repeated a film.", "lab_check": "Against the largest principal values at ten nuclei, of interstitial Zn in ZnSe, H in CaF₂, muonium in MgO and the radicals ZnH, GaO and InO, HSE06's median miss was 5%, with eight within 30%, which passes our bars of 15% and three quarters. r²SCAN's was 5%, and LAK's 6%. But the only Ga and In among them, in GaO and InO, were 46 and 68% too small in HSE06, 30 and 44% in r²SCAN, and 10 and 12% in LAK. We found no measured coupling of a vacancy, or in a film.", "series": "Hyperfine couplings: oxygen vacancies in amorphous In₂O₃", "cell": {"name": "cell 2, site 110", "atoms_with_no_defect": "In72 O108", "side_Å": 13.55, "film's_density_g/cm³": 6.77}, "charge": "+1", "metals_about_the_vacant_site_in_the_perfect_film": "In3", "atoms_within_4_Å_of_the_defect_or_described_below,_by_their_numbers_in_this_cell,_xyz_in_Å": "the vacant site: 0.00 0.00 0.00; In 15: -0.27 0.09 -1.84; In 51: 1.17 0.65 1.47; O 156: 0.32 2.15 -1.65; O 105: -1.27 -1.90 -1.78; In 54: -1.42 -2.54 0.30; O 132: -2.84 -0.60 0.40; O 122: 1.60 -1.39 2.09; O 164: 0.56 -3.07 -0.09; O 163: 2.59 1.75 0.10; O 100: -2.18 0.88 -2.10; O 177: -0.27 0.41 3.17; O 98: 0.68 2.79 1.59; O 77: -1.35 -2.09 2.27; In 34: -2.36 0.10 2.70; O 79: -2.51 1.99 1.65; In 48: -3.40 1.50 -0.28; O 96: 0.91 0.15 -3.63; In 60: -3.22 -1.05 -2.05; In 7: -1.23 3.59 1.23; In 67: -1.02 3.79 -1.99; In 13: -3.67 1.95 -3.46", "about_this_form": ["In r²SCAN this form's highest filled level lies over the conduction edge or within 0.6 eV of it, so in a larger cell the band may take its electrons."], "electrons": "one more than O²⁻, OH⁻, H⁻ and H₂ need", "spin's_spread": {"r²SCAN": 0.068, "LAK": 0.06, "HSE06": 0.053}, "atom_with_the_most_spin_in_its_sphere": {"r²SCAN": "In 15", "LAK": "In 15", "HSE06": "In 15"}, "nuclei,_which_are_any_H_and_the_atoms_with_the_most_spin_or_contact_density": [{"nucleus": "¹¹⁵In of atom 15", "neighbours": "O at 2.09, 2.14, 2.15 and 2.23 Å; nearest metal In at 3.17 Å", "from_the_defect_Å": 1.87, "in_the_perfect_film": "O at 2.05, 2.07, 2.10, 2.15 and 2.30 Å; nearest metal In at 3.14 Å", "moved_from_there_Å": 0.2, "spin_in_s,_p_and_d": {"r²SCAN": "0.074 0.048 0.006", "LAK": "0.080 0.055 0.004", "HSE06": "0.086 0.049 0.007"}, "isotropic_coupling_MHz": {"r²SCAN": 2247, "LAK": 2282, "HSE06": 2439}, "principal_values_MHz": {"r²SCAN": [2195, 2196, 2349], "LAK": [2222, 2226, 2399], "HSE06": [2382, 2385, 2550]}}, {"nucleus": "¹¹⁵In of atom 51", "neighbours": "O at 2.17, 2.18, 2.20, 2.24 and 2.26 Å; nearest metal In at 3.17 Å", "from_the_defect_Å": 1.98, "in_the_perfect_film": "O at 2.03, 2.15, 2.21, 2.26, 2.28 and 2.32 Å; nearest metal In at 3.20 Å", "moved_from_there_Å": 0.04, "spin_in_s,_p_and_d": {"r²SCAN": "0.046 0.032 0.006", "LAK": "0.049 0.035 0.006", "HSE06": "0.052 0.033 0.006"}, "isotropic_coupling_MHz": {"r²SCAN": 1369, "LAK": 1306, "HSE06": 1460}, "principal_values_MHz": {"r²SCAN": [1330, 1334, 1441], "LAK": [1263, 1267, 1388], "HSE06": [1419, 1422, 1539]}}, {"nucleus": "¹⁷O of atom 105", "neighbours_(and_how_many_O_each_metal_has)": "In at 2.15 Å (6 O), In at 2.18 Å (5 O), In at 2.23 Å (4 O), In at 2.43 Å (5 O)", "from_the_defect_Å": 2.9, "in_the_perfect_film": "In at 2.13 Å (6 O), In at 2.17 Å (5 O), In at 2.30 Å (5 O), In at 2.37 Å (6 O)", "moved_from_there_Å": 0.07, "spin_in_s,_p_and_d": {"r²SCAN": "0.005 0.042 0.000", "LAK": "0.005 0.047 0.000", "HSE06": "0.006 0.043 0.000"}, "isotropic_coupling_MHz": {"r²SCAN": -46.0, "LAK": -47.5, "HSE06": -49.4}, "principal_values_MHz": {"r²SCAN": [-37.7, -37.8, -62.6], "LAK": [-39.0, -39.2, -64.4], "HSE06": [-40.5, -40.8, -67.0]}}, {"nucleus": "¹⁷O of atom 156", "neighbours_(and_how_many_O_each_metal_has)": "In at 2.12 Å (5 O), In at 2.15 Å (5 O), In at 2.15 Å (4 O), In at 2.52 Å (6 O)", "from_the_defect_Å": 2.73, "in_the_perfect_film": "In at 2.08 Å (5 O), In at 2.09 Å (5 O), In at 2.15 Å (5 O), In at 2.54 Å (6 O)", "moved_from_there_Å": 0.19, "spin_in_s,_p_and_d": {"r²SCAN": "0.007 0.039 0.000", "LAK": "0.007 0.044 0.000", "HSE06": "0.008 0.038 0.000"}, "isotropic_coupling_MHz": {"r²SCAN": -59.8, "LAK": -62.4, "HSE06": -66.4}, "principal_values_MHz": {"r²SCAN": [-52.1, -52.3, -74.9], "LAK": [-54.2, -54.5, -78.4], "HSE06": [-58.4, -58.8, -82.1]}}, {"nucleus": "¹¹⁵In of atom 67", "neighbours": "O at 2.05, 2.10, 2.13, 2.15 and 2.27 Å; nearest metal In at 3.15 Å", "from_the_defect_Å": 4.4, "in_the_perfect_film": "O at 2.05, 2.09, 2.11, 2.14 and 2.22 Å; nearest metal In at 3.14 Å", "moved_from_there_Å": 0.08, "spin_in_s,_p_and_d": {"r²SCAN": "0.004 0.003 0.001", "LAK": "0.004 0.003 0.001", "HSE06": "0.005 0.003 0.001"}, "isotropic_coupling_MHz": {"r²SCAN": 125, "LAK": 104, "HSE06": 126}, "principal_values_MHz": {"r²SCAN": [122, 122, 132], "LAK": [100, 101, 111], "HSE06": [122, 122, 133]}}, {"nucleus": "¹¹⁵In of atom 13", "neighbours": "O at 2.05, 2.13, 2.13, 2.28 and 2.28 Å; nearest metal In at 3.21 Å", "from_the_defect_Å": 5.41, "in_the_perfect_film": "O at 2.05, 2.13, 2.14, 2.21 and 2.28 Å; nearest metal In at 3.25 Å", "moved_from_there_Å": 0.05, "spin_in_s,_p_and_d": {"r²SCAN": "0.003 0.001 0.000", "LAK": "0.002 0.001 0.000", "HSE06": "0.003 0.001 0.000"}, "isotropic_coupling_MHz": {"r²SCAN": 79.8, "LAK": 59.3, "HSE06": 73.5}, "principal_values_MHz": {"r²SCAN": [78.6, 78.8, 81.9], "LAK": [58.1, 58.3, 61.5], "HSE06": [72.3, 72.4, 75.8]}}], "ESR_pattern's_standard_deviation_mT": {"whole": {"r²SCAN": 271.3, "LAK": 270.7, "HSE06": 292.8}, "without_the_nucleus_that_adds_most": {"r²SCAN": 142.9, "LAK": 135.5, "HSE06": 151.8}}, "run_times": ["r²SCAN single point with spin, and hyperfine couplings, in VASP (179 atoms): 1,566 s on 16 vCPUs (AMD EPYC).", "LAK single point with spin, and hyperfine couplings, in VASP (179 atoms): 2,719 s on 16 vCPUs (AMD EPYC).", "HSE06 single point with spin, and hyperfine couplings, in VASP (179 atoms): 2,372 s on 32 vCPUs (AMD EPYC)."]}